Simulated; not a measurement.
{"material": "LuNi2B2C", "space_group": "I4/mmm (139)", "method": "Plane-wave PAW DFT in our DFT code, on a perfect, fully ordered crystal, which may really be disordered, or stable only at another pressure or temperature. The main method, r²SCAN, relaxed it at 0 K within its space group, and searched its primitive cell for a lower electronic or magnetic state. Its Fermi surface is in r²SCAN, PBEsol, LAK (the meta-GGA of Lebeda, Aschebrock and Kümmel), HSE06 and r²SCAN with spin–orbit coupling, all from that structure and any moments, with no further search. Spin–orbit coupling is left out unless it's named. The interpolated bands were cut into sheets at a row of energies, for a thermal mean at 295 K, and Chambers's formula was summed over the electrons' semiclassical orbits on them, without magnetic breakdown. Except in any section on phonons, the scattering isn't calculated. Every state is assumed to have either the same mean free path λ or the same relaxation time, whose size then cancels from the weak-field Hall coefficient.", "definitions": "The Hall tensor R is that of E = (R B) × J, and is negative for electrons. Its mean is a third of its trace. The Hall density is 1/|eR|, from that mean, and counts the carriers only for a single round pocket. ρλ is the resistivity times an equal path, and its mean is that of the mean conductivity. The Hall mobility is the size of the mean R over the mean resistivity, so in an anisotropic metal it mixes directions. It's left out where the anisotropy is extreme, or puts it above the mobility for every choice of axes. The ballistic conductance is per area of the named plane. x lies along a, y in the plane of a and b, and z at right angles to both.", "tests": "Our tests, as shares of a Hall tensor's largest component (or of 0.5e-10 m³/C, if that is more), for assumed scattering: in the main method, finer meshes and sheets moved about 4,000 metals' tensors at 0 K by a median 0.3%, about one in 100 by over 10%, and the worst by 56%. Our own sum over the triangles stands in for the orbits where the usual sheets failed, where ρλ differs over tenfold between directions, or where the tensors at 0 and 295 K lie very far apart. In PBEsol, VASP with BoltzTraP2 repeated 131 cells of up to 8 atoms within a median 2.5% for equal paths and 5% for equal times, though a tenth were over about 20% off, and the worst 73%. The finer settings moved the mean transverse magnetoresistance at 100 T nm by a median 0.3% of itself and up to 20%, where it's over 0.001%. HSE06's k-mesh is twice as coarse as the others', and neither it nor the phonons' meshes were tested.", "lab_check": "Our Hall coefficients missed their lab check, which was fixed beforehand for equal paths. In 15 nonmagnetic compounds at room temperature, two of them silicides and none an aluminide, the main method's differed from the measured ones by a median 59%, with one sign wrong, and 5 of 14 elements' signs were wrong too. For equal times the compounds' differed by 57%, with no sign wrong. With the phonons' own scattering they differed by 39%, with no sign wrong, in the 14 that gave a value. Most of the measurements are of films or were read off figures, and three doubtful ones were left out. Other studies of three of our worst misses, which we looked for only afterwards, differ from those used by up to tenfold and lie nearer to ours, so these figures may overstate our errors up to twofold.", "series": ["Crystals in I4/mmm with 2 B, 1 C, 2 Ni and 1 X in the primitive cell: Hall coefficients"], "with_the_phonons'_scattering": "Its phonons weren't calculated, so its stability is unchecked too.", "Hall_coefficient_at_295_K_for_assumed_scattering_1e-10_m3_C": {"r²SCAN": {"equal_mean_free_paths": {"field along a": -2.52, "field along c": -2.34, "mean": -2.46}, "equal_relaxation_times": {"field along a": -1.44, "field along c": -1.57, "mean": -1.49}}, "PBEsol": {"equal_mean_free_paths": {"field along a": -2.67, "field along c": -3.08, "mean": -2.81}, "equal_relaxation_times": {"field along a": -1.65, "field along c": -2.03, "mean": -1.78}}, "LAK": {"equal_mean_free_paths": {"field along a": -2.51, "field along c": -2.3, "mean": -2.44}, "equal_relaxation_times": {"field along a": -1.47, "field along c": -1.42, "mean": -1.45}}, "HSE06": {"equal_mean_free_paths": {"field along a": -2.63, "field along c": -2.88, "mean": -2.72}, "equal_relaxation_times": {"field along a": -1.46, "field along c": -1.51, "mean": -1.48}}, "r²SCAN with spin–orbit coupling": {"equal_mean_free_paths": {"field along a": -2.55, "field along c": -2.24, "mean": -2.44}, "equal_relaxation_times": {"field along a": -1.49, "field along c": -1.68, "mean": -1.55}}}, "its_mean_for_equal_paths": {"sign": "All 5 methods with a value have it negative, though they share that assumption.", "range_across_methods_1e-10_m3_C": 0.37, "as_percent_of_their_mean_size": 14.0}, "from_that_mean": {"r²SCAN": {"sign": "as of electrons", "Hall_density_1e22_per_cm3": 2.53, "Hall_density_per_atom": 0.263, "Hall_mobility_for_each_nm_of_path_cm2_V_s": 2.54}, "PBEsol": {"sign": "as of electrons", "Hall_density_1e22_per_cm3": 2.22, "Hall_density_per_atom": 0.231, "Hall_mobility_for_each_nm_of_path_cm2_V_s": 2.86}, "LAK": {"sign": "as of electrons", "Hall_density_1e22_per_cm3": 2.56, "Hall_density_per_atom": 0.266, "Hall_mobility_for_each_nm_of_path_cm2_V_s": 2.5}, "HSE06": {"sign": "as of electrons", "Hall_density_1e22_per_cm3": 2.3, "Hall_density_per_atom": 0.239, "Hall_mobility_for_each_nm_of_path_cm2_V_s": 2.79}, "r²SCAN with spin–orbit coupling": {"sign": "as of electrons", "Hall_density_1e22_per_cm3": 2.55, "Hall_density_per_atom": 0.265, "Hall_mobility_for_each_nm_of_path_cm2_V_s": 2.46}}, "by_band_in_r²SCAN_for_equal_paths": {"about": "The bands near the Fermi level, upwards in energy, but for those with next to no part. Two that a screw axis sticks together on a face of the zone count as one.", "bands": [{"percent_of_the_conductivity": 76.1, "part_of_the_mean_Hall_coefficient_1e-10_m3_C": -1.14}, {"percent_of_the_conductivity": 22.6, "part_of_the_mean_Hall_coefficient_1e-10_m3_C": -1.17}, {"percent_of_the_conductivity": 1.3, "part_of_the_mean_Hall_coefficient_1e-10_m3_C": -0.156}]}, "magnetoresistance": {"about": "The rise of the resistivity in a field, in % and to no finer than 0.001, for equal paths. It depends only on the field times the path. A mean is over fields and currents along x, y and z. These values have no lab check.", "transverse_mean": {"r²SCAN": {"100 T nm": 1.2, "1000 T nm": 28.0}, "PBEsol": {"100 T nm": 1.2, "1000 T nm": 28.0}, "LAK": {"100 T nm": 1.2, "1000 T nm": 27.0}, "HSE06": {"100 T nm": 1.2, "1000 T nm": 28.0}, "r²SCAN with spin–orbit coupling": {"100 T nm": 1.0, "1000 T nm": 27.0}}, "longitudinal_mean": {"r²SCAN": {"100 T nm": 0.61, "1000 T nm": 16.0}, "PBEsol": {"100 T nm": 0.51, "1000 T nm": 14.0}, "LAK": {"100 T nm": 0.65, "1000 T nm": 17.0}, "HSE06": {"100 T nm": 0.56, "1000 T nm": 15.0}, "r²SCAN with spin–orbit coupling": {"100 T nm": 0.52, "1000 T nm": 16.0}}, "in_r²SCAN_at_100_T_nm": {"field along x": {"current along x": 0.57, "current along y": 0.66, "current along z": 2.2}, "field along y": {"current along x": 0.66, "current along y": 0.57, "current along z": 2.2}, "field along z": {"current along x": 0.8, "current along y": 0.8, "current along z": 0.7}}}, "Fermi_surface": {"r²SCAN": {"rho_lambda_1e-16_ohm_m2": {"along a": 9.65, "along c": 9.77, "mean": 9.69}, "mean_speed_1e5_m_s": 4.54, "ballistic_conductance_1e15_S_m2": {"(001)": 0.726, "(100)": 0.736, "(110)": 0.801, "(101)": 0.751, "(111)": 0.795}}, "PBEsol": {"rho_lambda_1e-16_ohm_m2": {"along a": 9.8, "along c": 9.9, "mean": 9.83}, "mean_speed_1e5_m_s": 4.35, "ballistic_conductance_1e15_S_m2": {"(001)": 0.718, "(100)": 0.727, "(110)": 0.789, "(101)": 0.74, "(111)": 0.784}}, "LAK": {"rho_lambda_1e-16_ohm_m2": {"along a": 9.76, "along c": 9.73, "mean": 9.75}, "mean_speed_1e5_m_s": 4.55, "ballistic_conductance_1e15_S_m2": {"(001)": 0.727, "(100)": 0.729, "(110)": 0.794, "(101)": 0.744, "(111)": 0.788}}, "HSE06": {"rho_lambda_1e-16_ohm_m2": {"along a": 9.33, "along c": 10.7, "mean": 9.74}, "mean_speed_1e5_m_s": 5.45, "ballistic_conductance_1e15_S_m2": {"(001)": 0.694, "(100)": 0.755, "(110)": 0.821, "(101)": 0.76, "(111)": 0.81}}, "r²SCAN with spin–orbit coupling": {"rho_lambda_1e-16_ohm_m2": {"along a": 9.69, "along c": 10.5, "mean": 9.94}, "mean_speed_1e5_m_s": 4.44, "ballistic_conductance_1e15_S_m2": {"(001)": 0.687, "(100)": 0.727, "(110)": 0.793, "(101)": 0.737, "(111)": 0.786}}}, "at_0_K": {"Hall_coefficient_1e-10_m3_C": {"r²SCAN": {"equal_mean_free_paths": {"field along a": -2.66, "field along c": -2.27, "mean": -2.53}, "equal_relaxation_times": {"field along a": -1.38, "field along c": -1.51, "mean": -1.43}}}, "largest_change_of_a_component_with_finer_meshes_and_sheets_in_r²SCAN": {"equal_mean_free_paths": {"1e-10_m3_C": 0.003, "percent_of_the_largest_component": 0.1}, "equal_relaxation_times": {"1e-10_m3_C": 0.006, "percent_of_the_largest_component": 0.4}}}, "copper_calculated_likewise": {"Hall_coefficient_at_295_K_1e-10_m3_C": {"with_the_phonons'_scattering": {"r²SCAN": -0.399, "PBEsol": -0.389, "RPBE": -0.477}, "equal_mean_free_paths": {"r²SCAN": -0.357, "PBEsol": -0.358, "LAK": -0.35, "HSE06": -0.375}, "equal_relaxation_times": {"r²SCAN": -0.452, "PBEsol": -0.453, "LAK": -0.444, "HSE06": -0.472}}, "transverse_magnetoresistance_at_100_T_nm_percent": {"r²SCAN": 0.027, "PBEsol": 0.027, "LAK": 0.027, "HSE06": 0.028}}, "structure_in_r²SCAN": {"conventional_cell": {"lengths_A": [3.4395, 3.4395, 10.5489], "angles_deg": [90.0, 90.0, 90.0]}, "primitive_vectors_A": [[-1.7198, 1.7198, 5.2745], [1.7198, -1.7198, 5.2745], [1.7198, 1.7198, -5.2745]], "fractional_sites": [["Lu", 0.0, 0.0, 0.0], ["Ni", 0.75, 0.25, 0.5], ["Ni", 0.25, 0.75, 0.5], ["B", 0.3589, 0.3589, 0.0], ["B", 0.6411, 0.6411, 0.0], ["C", 0.5, 0.5, 0.0]]}, "run_times": ["r²SCAN relaxation of the crystal, with a search for lower electronic states, in our DFT code (6 atoms): 261 s on 32 vCPUs (AMD EPYC).", "r²SCAN Fermi sheets at 295 K, with their orbits in a magnetic field, in our DFT code (6 atoms): 397 s on 16 vCPUs (Intel Xeon).", "r²SCAN Fermi sheets at 0 K, with their orbits in a magnetic field, in our DFT code, 2 runs (6 atoms): 27 to 72 s each on 16 vCPUs (AMD EPYC).", "PBEsol Fermi sheets at 295 K, with their orbits in a magnetic field, in our DFT code (6 atoms): 153 s on 16 vCPUs (AMD EPYC).", "LAK Fermi sheets at 295 K, with their orbits in a magnetic field, in our DFT code (6 atoms): 197 s on 16 vCPUs (AMD EPYC).", "HSE06 Fermi sheets at 295 K, with their orbits in a magnetic field, in our DFT code (6 atoms): 408 s on 16 vCPUs (Intel Xeon).", "r²SCAN with spin–orbit coupling Fermi sheets at 295 K, with their orbits in a magnetic field, in our DFT code (6 atoms): 165 s on 16 vCPUs (AMD EPYC)."]}